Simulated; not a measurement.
{"formula": "AgZnAlF6", "space_group": "P-31c", "property": "point defect", "of": {"defect": "F vacancy"}, "method": {"name": "DD-RSH-CAM supercell at one k-point, with the atoms held where r²SCAN left them after a search in PBEsol, and corrected for its size", "program": "VASP 6.6.1, with our DFT code for the band gap and the permittivities, and pydefect 0.10.1 for the correction", "known_error": "Seven anion vacancies' levels were 0.2 eV from measured ones on average."}, "notes": ["Charges from +1 to −1 were calculated, in a supercell of 72 atoms whose images lie 10.2 Å apart. There, at one mean-value k-point, away from Γ, VASP relaxed eight defect structures with PBEsol, and then, with r²SCAN, the best at each charge that the defect held. A relaxation stops, often at its first step in the second functional, once it is predicted to gain under 4 meV more in the first or 8 meV in the second, and that gain is counted. One that runs out of steps may have up to 50 meV left. The size correction (after Kumagai and Oba) uses a static permittivity of 5.9 to 6.0 by axis.", "Only the nearest neighbours are listed, so longer bonds may be left out.", "In our tests on seven alkali halides, DD-RSH-CAM's gap was within 0.45 eV of the measured one in five, and 0.8 and 1.3 eV too wide in the two fluorides. So this gap may be too wide, and levels may lie nearer one edge or both than is given.", "The remaining notes are on the crystal's structure and ground state.", "r²SCAN puts Cu's and Ag's filled d levels too high, so such a compound's gap is typically 1 to 2 eV too narrow, and can close."], "structure": {"cell": {"a": 5.159, "c": 10.248}, "sites": [["Ag", "2b", 0, 0, 0], ["Zn", "2c", "1/3", "2/3", 0.25], ["Al", "2d", "2/3", "1/3", 0.25], ["F", "12i", 0.0313, 0.3894, 0.6501]], "relaxed_in": "r²SCAN", "starting_structure": "a calculated one from the Alexandria database"}, "values": {"host_band_gap_eV": 8.69, "stable_charges": [1, -1], "transition_levels": [{"charges": "+1/-1", "above_valence_band_eV": 6.27, "below_conduction_band_eV": 2.42}]}, "ground_state": {"method": "r²SCAN", "program": "our DFT code", "energy_above_hull_meV_per_atom": 32, "magnetic_order": "none"}, "notes_on_the_results": {"notes": ["VASP then ran DD-RSH-CAM on three of the defect's structures and on the perfect cell, with the atoms held. Those are the states that were stable in r²SCAN or might become so, and the hybrid hasn't tested any other charge. The valence-band top is the perfect cell's highest level, moved by r²SCAN's step from its k-point to the true top, and the gap of 8.7 eV is DD-RSH-CAM's by our DFT code. DD-RSH-CAM's share of exact exchange falls from 100% at short range to 45% at long range, which is the inverse of the crystal's electronic permittivity, and is half way between at 0.3 Å.", "As the Fermi level rises through the gap, the defect's charge goes from +1 to −1. (+1/−1) lies 6.27 eV above the valence-band top and 2.42 eV below the conduction-band bottom. It takes more than one electron at once (negative U), and there the charge 0 lies 0.17 eV higher.", "Counting from the valence-band top, the study from r²SCAN's energies, in HSE06's gap of 4.6 eV, has (+1/−1) at 3.05 eV. That puts (+1/−1) 1.59 eV below HSE06's conduction-band bottom.", "At a charge of +1, its nearest Al (at first 1.81 Å away) moves about 0.3 Å outwards, and its nearest Zn (at first 2.03 Å away) moves about 0.3 Å outwards. At a charge of −1, one Ag atom nearby moves 1.4 Å towards the site, and then has 1 Zn at 2.47 Å, 5 F at 2.64 to 3.00 Å and 1 Al at 2.73 Å."]}, "run_times": {"this_property": ["Our DFT code, r²SCAN DFPT permittivity and Born charges with their ground state (18 atoms, 48 k-points, further k-points of its own for the field's response): 20 s on 16 vCPUs (AMD EPYC).", "Our DFT code, RPA@r²SCAN dielectric matrix at one q-point with its ground state (18 atoms, 4 k-points, 986 empty bands, 150 eV screening cutoff): 27 s on 16 vCPUs (Intel Xeon).", "Our DFT code, DD-RSH-CAM single point (18 atoms, 32 k-points): 49 s on 16 vCPUs (Intel Xeon).", "Our DFT code, DD-RSH-CAM's screened stand-in single point with band energies (18 atoms, 32 k-points, bands at 2 k-points): 57 s on 16 vCPUs (Intel Xeon).", "Our DFT code, r²SCAN single point, 2 runs (18 atoms): 7 s (48 k-points) and 13 s (196 k-points) on 4 vCPUs (AMD EPYC).", "Our DFT code, HSE06 single point with band energies (18 atoms, 32 k-points, bands at 2 k-points): 34 s on 16 vCPUs (Intel Xeon).", "Our DFT code, r²SCAN single point with band energies (18 atoms, 108 k-points, bands at 4 k-points): 12 s on 4 vCPUs (AMD EPYC).", "Our DFT code, r²SCAN DFPT Γ-point phonons, permittivity and Born charges with their ground state (18 atoms, 48 k-points, further k-points of its own for the field's response): 45 s on 16 vCPUs (AMD EPYC).", "pydefect, finite-size charge corrections, 9 runs: 2 to 3 s each on 4 vCPUs (AMD EPYC), summing to 23 s.", "Its runs, timed or not, include those on the perfect crystal, and the semilocal search for the defect's structures."]}}